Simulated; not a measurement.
{"formula": "HfZrCoCu", "space_group": "Amm2", "property": "relaxed structure and formation energy", "method": {"name": "r²SCAN", "program": "dft", "known_error": "On magnetic metals in our tests, it missed measured formation enthalpies by 0.08 eV per atom and volumes by 2% on average. Its competing phases and elements may have used any of our builds. Put on one zero, their energies agreed within 0.13 meV per atom in nine of ten, but about one magnetic run in fifty ended in another state."}, "notes": ["A learned potential took the relaxation's first steps, and DFT finished it. No distortion of lower symmetry was looked for, except any that an order of spins or orbitals brings, so the crystal may be unstable against one.", "The values with spin–orbit coupling rest on a further run, with no atom moved and the spins started along c. All the others leave it out.", "The hull is built from a list of measured and predicted phases of these elements, in the same method. Most of those were relaxed by a learned potential and then loosely by DFT, which in a few left the potential's cell as it was.", "In our tests the cohesive energies of 22 transition metals missed by 0.4 eV per atom on average, and a compound carries its elements' errors in proportion.", "The states at the Fermi level are averaged over about 0.1 eV.", "Our list of phases has no other structure of this formula, so none was compared.", "r²SCAN puts the magnetic metals Cr, Fe and Co too low in energy beside many of their compounds, so one that has been made can seem unstable, most of all where that element is among its competing phases. In our tests, the formation energies of CoSb, Co₂P, Zr₂Co, HfCo₂, FeGe, FeSi and Cr₃Si lay about 0.1 to 0.2 eV per atom above measured ones, but those of Pt's alloys with Cr or Fe (CrPt₃, FePt, FePt₃ and Fe₃Pt) lay about as far below.", "r²SCAN can give a metal moments that are too large, or that the real one lacks, and can choose the wrong order."], "caution": "Some of these results are doubtful; see the notes after them.", "values": {"formation_energy_eV_per_atom": -0.21, "energy_above_hull_meV_per_atom": 79, "cohesive_energy_eV_per_atom": 5.38, "band_gap_eV": 0.0, "states_at_fermi_level_per_eV_per_atom": 0.62, "unenhanced_sommerfeld_coefficient_mJ_per_K2_per_mol_of_atoms": 1.46, "density_g_per_cm3": 9.76, "volume_Å3_per_atom": 16.68, "magnetic_order": "antiferromagnetic", "kind_of_order_is_decided_in_this_method": true, "net_moment_μB_per_formula_unit": 0.0, "formation_energy_with_spin_orbit_eV_per_atom": -0.214, "band_gap_with_spin_orbit_eV": 0.0, "states_at_fermi_level_with_spin_orbit_per_eV_per_atom": 0.61, "dimensions_of_bonding": 3, "is_polar": true, "nearest_neighbours_Å": {"Co–Cu": 2.64, "Hf–Co": 2.69, "Zr–Cu": 2.71}, "neighbours": {"Hf": "4 Co at 2.69 Å, 3 Cu (2 at 2.72 and 1 at 2.79 Å), 2 Hf at 3.22 Å and 6 Zr (4 at 3.40 and 2 at 3.50 Å)", "Zr": "4 Cu at 2.71 Å, 3 Co (1 at 2.72 and 2 at 2.77 Å), 2 Zr at 3.22 Å and 6 Hf (4 at 3.40 and 2 at 3.50 Å)", "Co": "2 Cu at 2.64 Å, 4 Hf at 2.69 Å and 3 Zr (1 at 2.72 and 2 at 2.77 Å)", "Cu": "2 Co at 2.64 Å, 4 Zr at 2.71 Å, 3 Hf (2 at 2.72 and 1 at 2.79 Å) and 2 Cu at 3.22 Å"}, "shortest_distances_of_other_pairs_Å": {"Co–Co": 3.22}, "lowest_mixture_of_other_formulas": [{"formula": "HfCo", "space_group": "Pm-3m", "share_of_atoms": 0.5, "formation_energy_eV_per_atom": -0.412, "structure_is_from": "the Materials Project"}, {"formula": "Zr7Cu10", "space_group": "Cmce", "share_of_atoms": 0.327, "formation_energy_eV_per_atom": -0.183, "structure_is_from": "the Materials Project"}, {"formula": "Zr2Cu", "space_group": "I4/mmm", "share_of_atoms": 0.173, "formation_energy_eV_per_atom": -0.128, "structure_is_from": "the Materials Project"}], "energy_above_that_mixture_meV_per_atom": 79}, "structure": {"cell": {"a": 4.16, "b": 3.224, "c": 9.947}, "sites": [["Hf", "2a", 0, 0, 0], ["Zr", "2b", 0.5, 0, 0.2829], ["Co", "2b", 0.5, 0, 0.5564], ["Cu", "2a", 0, 0, 0.7199]], "relaxed_in": "r²SCAN", "before_relaxation": {"source": "a calculated one from the Alexandria database", "space_group": "Amm2", "cell": {"a": 4.123, "b": 3.285, "c": 9.944}, "sites": [["Hf", "2a", 0, 0, 0], ["Zr", "2b", 0.5, 0, 0.2857], ["Co", "2b", 0.5, 0, 0.5557], ["Cu", "2a", 0, 0, 0.7194]]}}, "notes_on_the_results": {"notes": ["In a separate calculation of its elastic constants at 0 K, a strain lowered the structure's energy, so it came out mechanically unstable. These values are for it undistorted.", "The formation energy is relative to hcp Hf, ω-Zr (lower in r²SCAN than its usual form), ferromagnetic fcc Co (lower in r²SCAN than its usual form) and fcc Cu."]}, "run_times": {"relaxation_and_ground_state": ["The learned potential PET-OMat, first guess at the structure, which DFT may not use (4 atoms): 8 s on 4 vCPUs (AMD EPYC).", "r²SCAN single point, 10 runs: from 11 s (4 atoms, 144 k-points, spin-polarised) to 32 s (8 atoms, 324 k-points, spin-polarised, light settings) on 4 vCPUs (AMD EPYC), summing to 3.7 min.", "r²SCAN single point, 7 runs (spin-polarised): from 22 s (8 atoms, 378 k-points, light settings) to 54 s (8 atoms, 1,728 k-points) on 16 vCPUs (AMD EPYC), summing to 4.2 min.", "r²SCAN relaxation, 4 runs (spin-polarised): from 20 s (4 atoms, 576 k-points, 6 steps) to 70 s (4 atoms, 3,456 k-points, 5 steps) on 16 vCPUs (AMD EPYC), summing to 3.3 min.", "r²SCAN single point with band energies (8 atoms, 1,728 k-points, bands at 259 k-points, spin-polarised): 74 s on 16 vCPUs (AMD EPYC).", "r²SCAN single point with density of states (8 atoms, 135 k-points, 1,080-point k-mesh for the density of states, spin-polarised): 22 s on 16 vCPUs (AMD EPYC).", "r²SCAN+SOC single point with density of states (8 atoms, 135 k-points, 1,080-point k-mesh for the density of states): 47 s on 16 vCPUs (AMD EPYC).", "Together these used 2.9 vCPU-hours."]}}